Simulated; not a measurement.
{"formula": "Y4Rh9Ge5", "space_group": "R-3m", "property": "orbital make-up of the electronic states", "method": {"name": "r²SCAN, with Löwdin's projections of the states", "program": "our DFT code", "known_error": "In our tests on 61 crystals, our DFT code and VASP agreed within 0.05 eV on a centre and 1 point on a share nine times in ten, but another choice of orbitals often changes a share by 10 to 60% of itself, and typically moves a centre by 0.1 eV, or by 0.3 for an early metal's d and 0.7 for a metal's p."}, "notes": ["Our DFT code projects the states on free atoms' orbitals, made orthogonal by Löwdin's method, and our own script averages over energy, so counts and shares are approximate.", "A shell's centre is the mean energy of the middle 80% of its filled states, over all its element's atoms, and its marks are the means around their 10% and 90% points. Its count includes its share of the bonds, so a formally empty shell has one too.", "Energies are from the Fermi level, and states are counted down to −12 eV, or −17 for Y 4d, Ge 4s and Ge 4p. A shell may have gaps between its marks, so its centre is a mean and needn't be a level. Weight in a distant band can pull a mark far out, and the centre too.", "Densities of states are of both spins, and are converged to about 5%, except beside narrow peaks and in dips. Those at the Fermi level are averaged over about 0.1 eV, so beside a steep edge they take in its tail.", "The rest of the states lies in shells that aren't named, such as most elements' outer s, or in no orbital, as between the atoms. Most metals' empty p shells aren't projected on, so their neighbours' counts and shares take in part of that weight.", "The d shell of Y is wide enough to take in part of the neighbours' states, so its weight in the filled states and at the Fermi level can be too high."], "structure": {"cell": {"a": 5.537, "c": 34.576}, "sites": [["Y", "6c", 0, 0, 0.3522], ["Y", "6c", 0, 0, 0.4497], ["Rh", "9d", 0.5, 0, 0.5], ["Rh", "18h", 0.1655, 0.8345, 0.7236], ["Ge", "3a", 0, 0, 0], ["Ge", "6c", 0, 0, 0.1112], ["Ge", "6c", 0, 0, 0.222]], "relaxed_in": "r²SCAN", "starting_structure": "a calculated one from the Materials Cloud three-dimensional crystals database, as copied in the data set Massive Atomic Diversity"}, "values": {"filled_shells": {"Y 4d": {"electrons_per_atom": 1.9, "centre_eV": -2.6, "lower_mark_eV": -6.3, "upper_mark_eV": -0.6}, "Rh 4d": {"electrons_per_atom": 8.4, "centre_eV": -2.79, "lower_mark_eV": -5.0, "upper_mark_eV": -1.1}, "Ge 4s": {"electrons_per_atom": 1.3, "centre_eV": -9.71, "lower_mark_eV": -11.0, "upper_mark_eV": -5.0}, "Ge 4p": {"electrons_per_atom": 2.8, "centre_eV": -4.12, "lower_mark_eV": -6.1, "upper_mark_eV": -1.0}}, "states_at_the_fermi_level_per_eV_per_atom": 0.47, "mean_states_per_eV_per_atom_in_ranges_from_the_fermi_level": {"−1.5 to 0 eV": 0.73, "−0.3 to 0 eV": 0.38, "0 to 0.3 eV": 0.35, "0 to 1.5 eV": 0.54}, "shares_at_the_fermi_level_percent": {"Rh 4d": 42, "Y 4d": 22, "Ge 4p": 17, "Ge 4s": 3, "the rest": 17}, "states_at_the_fermi_level_per_eV_per_atom_of_its_element": {"Y 4d": 0.47, "Rh 4d": 0.39, "Ge 4s": 0.045, "Ge 4p": 0.29}}, "ground_state": {"method": "r²SCAN", "program": "our DFT code", "energy_above_hull_meV_per_atom": 13, "magnetic_order": "none"}, "notes_on_the_results": {"notes": ["Within 1.5 eV of the Fermi level the density of states, per eV and atom and averaged over about 0.1 eV, is highest (1.41) at −1.40 eV. Within 1.5 eV of the Fermi level it is lowest (0.28) at +0.25 eV."]}, "run_times": {"this_property": ["Our DFT code, r²SCAN single point with density of states (18 atoms, 8×8×8 k-mesh, 14×14×14 k-mesh for the density of states): 71 s on 16 vCPUs (AMD EPYC)."]}}